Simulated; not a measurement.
{"formula": "Bi3InS6", "space_group": "Cmc2_1", "property": "spontaneous polarisation and its reversal", "method": {"name": "r²SCAN+rVV10, by the Berry phase along a path from a relaxed non-polar structure, at 0 K", "program": "The DFT code, with our own scripts for that structure, the path, the branch and the barrier", "known_error": "In our tests on 22 ferroelectric phases, the polarisation at 0 K was typically 28% from the one measured at finite temperature and usually too high, by half or more in all five with barriers under 5 meV per atom. At worst it was 6.6 times the measured one in SrBi₂Ta₂O₉ and 3.5 times in Sn₂P₂S₆, or 1.9 and 2.3 times other published values, which we took up only after seeing those misses. No measurement tests the barrier or the field."}, "notes": ["The polarisation by this route is the change from the reference, a non-polar structure halfway to the reversed crystal, on the one branch that the Berry phase follows over 7 points of a path from there to the crystal, which are interpolated and not relaxed. It is the charge that this route carries, and one that moves other atoms, or turns whole molecules, can give another size or the opposite sign.", "The reference was relaxed with its symmetry held, and is given with its own axes, origin and order of sites.", "The ideal field comes from the path's steepest slope of the energy against the polarisation, with the whole crystal turning over at once. Real crystals switch at far lower fields, by moving the walls between domains, if they don't break down first.", "Of six far references that were found, DFT was given only the two that a learned potential, PET-OMat, chose after relaxing each itself. No value here is the potential's.", "Where a cation has a lone pair, as Pb, Bi and Sn can, r²SCAN can greatly overstate the polar distortion, as it did in PbTiO₃ and Sn₂P₂S₆.", "Spin–orbit coupling, which the path leaves out, may narrow the gap along it, and if it closes the gap the polarisation doesn't hold.", "The remaining notes are on the crystal's structure and ground state.", "Without spin–orbit coupling, the gap in r²SCAN+rVV10 of a compound of Pb, Bi or Po can be far wider than the real one, as it is in PbTe and Bi₂Te₃.", "With spin–orbit coupling a gap in r²SCAN+rVV10 is usually too narrow, so it needn't be nearer the real one than the gap without."], "caution": "Some of these results are doubtful; see the notes after them.", "values": {"spontaneous_polarisation_μC_per_cm2": null, "switching_barrier_upper_bound_meV_per_atom": 171, "polar_well_depth_upper_bound_meV_per_atom": 67.2, "ideal_switching_field_upper_bound_MV_per_cm": 396, "polarisation_by_this_route_μC_per_cm2": 17.3, "its_components_along_the_axes_μC_per_cm2": {"c": 17.3}, "quanta_between_branches_μC_per_cm2": {"c": 21.2}, "shifts_along_the_polarisation_Å": {"Bi1": -0.2, "Bi2": 0.26, "In": 0.5, "S1": -0.5, "S2": -0.04, "S3": 0.02, "S4": 0.25}, "reference_band_gap_eV": 0.69, "reference_energy_above_the_crystal_meV_per_atom": 152, "reference_structure": {"space_group": "C2/c", "cell": {"a": 11.001, "b": 13.475, "c": 6.964, "beta": 91.55}, "sites": [["Bi", "4e", 0, 0.4026, 0.25], ["Bi", "8f", 0.2237, 0.1282, 0.2888], ["In", "4e", 0, 0.8615, 0.25], ["S", "4a", 0, 0, 0], ["S", "4c", 0.25, 0.25, 0], ["S", "8f", 0.0987, 0.2615, 0.5403], ["S", "8f", 0.1499, 0.4847, 0.9633]]}}, "structure": {"cell": {"a": 11.064, "b": 13.673, "c": 6.662}, "sites": [["Bi", "4a", 0, 0.0997, 0], ["Bi", "8b", 0.1879, 0.3968, 0.0693], ["In", "4a", 0, 0.3024, 0.6058], ["S", "4a", 0, 0.2775, 0.2459], ["S", "4a", 0, 0.4632, 0.7747], ["S", "8b", 0.1617, 0.03, 0.2828], ["S", "8b", 0.1707, 0.2299, 0.7981]], "relaxed_in": "r²SCAN+rVV10", "starting_structure": "a calculated one from the Alexandria database"}, "ground_state": {"method": "r²SCAN+rVV10", "program": "dft", "energy_above_hull_meV_per_atom": 61, "magnetic_order": "none"}, "notes_on_the_results": {"notes": ["The polarisation is given as this route's and not as the crystal's, since another route gives a different one, and might be the easier if the paths were relaxed.", "The shifts of the crystal's sites run from the reference to the crystal, and are measured from the mean of the S atoms. The largest shift in any direction is 1.06 Å, of Bi.", "The path has a hump, 61% of the way from the crystal to the reference. It may be far smaller or absent on a better path, and another route could be easier. Without the hump, the barrier would be the reference's own height.", "The path has a gap at every point that was calculated.", "The search went on to far references, which take a large shear, or a shift of over 1.2 Å for some atom or 0.56 Å as a root mean square. Their paths' values are printed only for comparison, since a real crystal may well not switch by so long a route.", "A far one, in space group C2/c, lies 67.2 meV per atom above the crystal, which is lower than any near one, and so sets the depth of the polar well. Its unrelaxed path's barrier is 115 meV per atom, and it carries 14.5 μC/cm².", "A far one, in space group P2_1/m, lies 183 meV per atom above the crystal. It gives no polarisation, since it has no gap, or one under 0.15 eV, in r²SCAN+rVV10 (whose gaps are usually too narrow)."]}, "run_times": {"this_property": ["r²SCAN+rVV10 relaxation, 6 runs (20 atoms): from 8 s (24 k-points, 2 steps) to 41 s (80 k-points, 8 steps) on 16 vCPUs (AMD EPYC), summing to 2.4 min.", "r²SCAN+rVV10 single point, 3 runs (20 atoms): from 11 s (90 k-points) to 18 s (180 k-points) on 16 vCPUs (AMD EPYC), summing to 41 s.", "r²SCAN+rVV10 single point with band energies, 5 runs (20 atoms): from 7 s (24 k-points, bands at 10 k-points) to 23 s (48 k-points, bands at 84 k-points) on 16 vCPUs (AMD EPYC), summing to 67 s.", "r²SCAN+rVV10 single point with Berry-phase polarisation, 16 runs (20 atoms, 80 k-points): 62 s to 1.9 min each on 16 vCPUs (AMD EPYC), summing to 22 min.", "The learned potential PET-OMat, screening of polarisation-switching paths (20 atoms, 6 paths): 28 s on 4 vCPUs (AMD EPYC).", "Together these used 6.9 vCPU-hours."]}}